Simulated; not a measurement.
{"formula": "Ti4AlC3", "space_group": "P6_3/mmc", "property": "surface energy and work function", "of": {"face": "(1 0 -1 1)", "terminations": ["Ti, with C (out of TiC) at 1.00 Å, Al at 1.51 Å, Ti at 2.03 Å, Ti at 2.13 Å, Ti at 2.64 Å, C at 2.89 Å, C at 3.05 Å, TiC at 3.63 Å, Ti at 4.06 Å, Al at 4.15 Å, C at 4.37 Å and Ti at 4.68 Å beneath it as cut", "Al, with Ti at 0.62 Å, Ti at 1.14 Å, C at 1.39 Å, TiC at 2.13 Å, Al at 2.64 Å, C at 2.87 Å, Ti at 3.17 Å, Ti at 3.27 Å, Ti (out of TiC) at 3.61 Å, Ti at 3.78 Å, C at 4.03 Å, C at 4.19 Å, C at 4.34 Å and TiC at 4.77 Å beneath it as cut"]}, "method": {"name": "r²SCAN on a slab", "program": "dft", "known_error": "In our r²SCAN tests, work functions were 0.2 eV too low on average and up to 0.7 (37 faces of 16 crystals), and five elements' mean surface energies within 21% of measurement; compounds' are untested."}, "notes": ["The surface stress is rough: in our test on one face of a metal, it went from 0.8 to 1.9 N/m with the mesh and the thickness.", "The cut isn't flat, but goes round some atoms.", "The cut breaks 38.4 Ti–Ti (2.98 to 3.07 Å), 16.5 Ti–C (2.07 to 2.23 Å), 6.9 Ti–Al (2.89 Å) and 5.5 Al–Al (3.07 Å) bonds per nm², for the two new faces together.", "The slab's two sides differ, so its energy and stress are their means, and any pair of numbers is in the order of the terminations.", "The slab is bare and stoichiometric. A learned potential (PET-OMat) chose its cut and starting positions, from which r²SCAN relaxed it, with its middle held. A reconstruction may have been missed, and no other thickness was tried."], "values": {"mean_surface_energy_J_per_m2": 2.32, "work_function_eV": [3.45, 3.96], "mean_tensile_surface_stress_averaged_over_directions_N_per_m": 2.2, "outer_atoms_move_out_from_slab_middle_A": [{"Ti": -0.3}, {"Al": -0.44}]}, "structure": {"cell": {"a": 3.073, "c": 23.57}, "sites": [["Ti", "4e", 0, 0, 0.153], ["Ti", "4f", "1/3", "2/3", 0.0509], ["Al", "2c", "1/3", "2/3", 0.25], ["C", "2a", 0, 0, 0], ["C", "4f", "1/3", "2/3", 0.6081]], "relaxed_in": "r²SCAN", "starting_structure": "a calculated one, made by putting other elements into a structure from the Materials Project or the Crystallography Open Database and relaxing it with the learned potential PET-OMat", "slab": {"atoms": 64, "thickness_A": 10.6, "surface_cell": {"a": 3.07, "b": 23.77, "gamma": 86.3}}}, "ground_state": {"method": "r²SCAN", "program": "dft", "energy_above_hull_meV_per_atom": 0, "magnetic_order": "none"}, "run_times": {"this_property": ["The learned potential PET-OMat, first guess at the structure, which DFT may not use (16 atoms): 12 s on 4 vCPUs (Intel Xeon).", "The learned potential PET-OMat, screening and relaxations of candidate slabs, 4 runs: from 38 s (at most 112 atoms, 1 face) to 2.2 min (at most 112 atoms, 11 faces) on 16 vCPUs, summing to 5.3 min.", "r²SCAN relaxation in a fixed cell (16 atoms, 144 k-points, cell with vacuum, 4 steps): 50 s on 4 vCPUs (AMD EPYC 7R13).", "r²SCAN single point, 4 runs (16 atoms): from 28 s (324 k-points, cell with vacuum) to 4.1 min (1,350 k-points) on 4 vCPUs, summing to 8.0 min.", "r²SCAN relaxation in a fixed cell, 2 runs (64 atoms, 24 k-points, cell with vacuum, 5 steps): 81 s to 2.5 min each on 16 vCPUs (AMD EPYC).", "r²SCAN single point, 2 runs (64 atoms, 54 k-points, cell with vacuum): 78 s to 2.8 min each on 16 vCPUs (AMD EPYC).", "Together these used 4.1 vCPU-hours.", "These runs were for 3 cuts of its faces together."]}}